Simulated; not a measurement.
{"material": "amorphous Ti₀.₉Zr₀.₁O₂ on Si", "family": "amorphous insulators on silicon, germanium and other cubic channels", "design": {"channel": "Si", "host": "Ti", "guest": "Zr", "share": 0.1, "nitrogen": 0}, "what": "one periodic stack of amorphous Ti₀.₉Zr₀.₁O₂ and Si(001), with two interfaces", "formula": "Ti35Zr4O94Si88", "method": "A stack is periodic, with two abrupt interfaces on Si(001), and has no native oxide, interlayer, hydrogen or fixed charge. The insulator has just enough extra anions to take the electrons of the faces' cut bonds. The insulator was melted and quenched between the faces by the learned potential PET-MAD, with every mass set to 25 u, under restraints that keep the channel whole, its back bonds free of anions, the anions apart and the film unpolarised. Then r²SCAN relaxed it for up to about eight steps at one k-point, with the channel's inner planes held, and lined up the two sides by the potentials at their atoms. The insulator's edges are medians over 6 cells of the glass alone, which PET-MAD quenched and r²SCAN relaxed. They are from PBE0 with 1/ε∞ of exact exchange, in one snapshot of PET-MAD's zero-point and 300 K vibrations. The channel's edges are HSE06's at r²SCAN's lattice, with the valence edge raised as spin–orbit coupling raises r²SCAN's. The code is our DFT code, but for the channel's lattice and spin–orbit shift and the glass's ε∞, which are VASP's.", "check_against_measurements": {"summary": "This method failed its check, against internal photoemission from one group on 12 channels and photoemission from seven groups on silicon. Between channels, a change in the insulator's conduction edge over the channel's valence edge was 0.68 eV off (root mean square), where 0.5 was allowed and predicting no change gives 0.70. A change of insulator was 0.69 eV off for electrons, against 0.64, and 0.87 for holes, against 0.92. Without silica, both were about twice as far off as predicting no change. Against internal photoemission, the conduction edges of insulators other than silica lay 0.5 eV too low on silicon, on average, and 0.5 eV too high on germanium. Barriers for holes were 0.7 eV too high on average, and Al₂O₃'s and HfO₂'s on silicon 0.9 to 2.3 eV too high. Nine of the alloy channels weren't compared, SiGe among them. The channel's gap, which the barrier for electrons subtracts, is unchecked, as are the density, the permittivity and the bonds.", "properties": {}}, "caveats": ["The potential feels no long-range field, and it sets where the ions near the interface end up, and so the interface's dipole. Melting eight pairs again in r²SCAN moved their mean barriers by up to 0.7 eV, and the standard errors leave that out.", "A stack has a gap if r²SCAN gives it over 0.3 eV at its one k-point. The others are averaged in, and the mean is unsound if they are the majority.", "By our own rule, a cell is partly crystallised if its cations' strongest Bragg peak is over half a perfect crystal's. Glassy ones have 0.15 to 0.4 of it, and some lie between.", "The hybrid's gaps of these glasses can miss those of real films by about 2 eV either way. Silica's is 9.9 eV against a measured 8.9 (Afanas'ev and Stesmans, 2000)."], "against_photoemission": "This very pair wasn't compared. In the check's TiO₂ on Si, the barrier for holes is 1.13 eV above one group's measured value. This design may miss by another amount.", "this_stack": {"electron_barrier_ev": 0.497, "hole_barrier_ev": 3.221, "r2scan_gap_at_one_k_point_ev": 0.516}, "mean_of_all_stacks": {"electron_barrier_ev": null, "hole_barrier_ev": null, "percent_with_a_gap": 40.0}, "partly_crystallised": false, "strongest_bragg_peak_of_the_cations": 0.236, "mean_atom_of_the_channel_faces": {"bonds_to_insulator_anions": 1.938, "bonds_to_insulator_cations": 0.0, "bonds_along_the_face": 0.0, "share_with_under_four_bonds": 0.062}, "largest_force_left_ev_angstrom": 0.139, "quench_ps": 14.4, "structure_from_learned_potential": {"lattice_angstrom": [[10.88, 0.0, 0.0], [0.0, 10.88, 0.0], [0.0, 0.0, 31.996]], "sites_fractional": [["Si", 0.9701, 0.9879, 0.4286], ["Si", 0.2865, 0.2875, 0.411], ["Si", 0.0226, 0.5307, 0.4258], ["Si", 0.2324, 0.734, 0.426], ["Si", 0.5274, 0.0239, 0.4269], ["Si", 0.7345, 0.2304, 0.4261], ["Si", 0.4869, 0.4863, 0.4297], ["Si", 0.77, 0.7766, 0.4207], ["Si", 0.1198, 0.3834, 0.382], ["Si", 0.3828, 0.1214, 0.382], ["Si", 0.1226, 0.8816, 0.3865], ["Si", 0.3797, 0.6274, 0.3852], ["Si", 0.6279, 0.3791, 0.3857], ["Si", 0.8734, 0.1259, 0.3826], ["Si", 0.626, 0.8832, 0.381], ["Si", 0.88, 0.6307, 0.3817], ["Si", 0.0, 0.2498, 0.3407], ["Si", 0.2482, 0.9999, 0.3415], ["Si", 0.0053, 0.7558, 0.3402], ["Si", 0.2554, 0.5048, 0.3403], ["Si", 0.5054, 0.2556, 0.3404], ["Si", 0.7518, 0.0039, 0.3387], ["Si", 0.5007, 0.7516, 0.341], ["Si", 0.7517, 0.5014, 0.3414], ["Si", 0.125, 0.125, 0.2975], ["Si", 0.375, 0.375, 0.2975], ["Si", 0.125, 0.625, 0.2975], ["Si", 0.375, 0.875, 0.2975], ["Si", 0.625, 0.125, 0.2975], ["Si", 0.875, 0.375, 0.2975], ["Si", 0.625, 0.625, 0.2975], ["Si", 0.875, 0.875, 0.2975], ["Si", 0.0, 0.0, 0.255], ["Si", 0.25, 0.25, 0.255], ["Si", 0.0, 0.5, 0.255], ["Si", 0.25, 0.75, 0.255], ["Si", 0.5, 0.0, 0.255], ["Si", 0.75, 0.25, 0.255], ["Si", 0.5, 0.5, 0.255], ["Si", 0.75, 0.75, 0.255], ["Si", 0.125, 0.375, 0.2125], ["Si", 0.375, 0.125, 0.2125], ["Si", 0.125, 0.875, 0.2125], ["Si", 0.375, 0.625, 0.2125], ["Si", 0.625, 0.375, 0.2125], ["Si", 0.875, 0.125, 0.2125], ["Si", 0.625, 0.875, 0.2125], ["Si", 0.875, 0.625, 0.2125], ["Si", 0.0, 0.25, 0.17], ["Si", 0.25, 0.0, 0.17], ["Si", 0.0, 0.75, 0.17], ["Si", 0.25, 0.5, 0.17], ["Si", 0.5, 0.25, 0.17], ["Si", 0.75, 0.0, 0.17], ["Si", 0.5, 0.75, 0.17], ["Si", 0.75, 0.5, 0.17], ["Si", 0.125, 0.125, 0.1275], ["Si", 0.375, 0.375, 0.1275], ["Si", 0.125, 0.625, 0.1275], ["Si", 0.375, 0.875, 0.1275], ["Si", 0.625, 0.125, 0.1275], ["Si", 0.875, 0.375, 0.1275], ["Si", 0.625, 0.625, 0.1275], ["Si", 0.875, 0.875, 0.1275], ["Si", 0.9942, 0.001, 0.0855], ["Si", 0.2487, 0.2566, 0.0848], ["Si", 0.9998, 0.4943, 0.0845], ["Si", 0.2498, 0.7468, 0.0837], ["Si", 0.4984, 0.0036, 0.0855], ["Si", 0.7593, 0.2412, 0.0846], ["Si", 0.4924, 0.5083, 0.083], ["Si", 0.7435, 0.7514, 0.083], ["Si", 0.1235, 0.371, 0.0388], ["Si", 0.3766, 0.1345, 0.0438], ["Si", 0.1132, 0.8712, 0.0453], ["Si", 0.3673, 0.6308, 0.034], ["Si", 0.6259, 0.3715, 0.0498], ["Si", 0.8771, 0.1119, 0.0365], ["Si", 0.613, 0.8791, 0.0402], ["Si", 0.8678, 0.6148, 0.0437], ["Si", 0.0419, 0.2028, 0.9974], ["Si", 0.2441, 0.0019, 0.0092], ["Si", 0.9965, 0.7339, 0.0028], ["Si", 0.2061, 0.5283, 0.9936], ["Si", 0.5256, 0.2447, 0.0033], ["Si", 0.7131, 0.0171, 0.9937], ["Si", 0.4542, 0.8038, 0.9948], ["Si", 0.7363, 0.4871, 0.0029], ["O", 0.6312, 0.5215, 0.6571], ["O", 0.3214, 0.177, 0.5975], ["O", 0.0809, 0.1101, 0.5778], ["O", 0.7484, 0.4869, 0.5184], ["O", 0.8391, 0.3233, 0.803], ["O", 0.5525, 0.6838, 0.543], ["Zr", 0.7306, 0.0598, 0.6019], ["O", 0.9106, 0.7702, 0.9633], ["O", 0.3409, 0.9051, 0.986], ["O", 0.1088, 0.644, 0.9874], ["Ti", 0.4296, 0.7074, 0.9017], ["O", 0.1124, 0.3103, 0.638], ["O", 0.748, 0.0042, 0.664], ["O", 0.3766, 0.3779, 0.4366], ["Ti", 0.7796, 0.7174, 0.748], ["O", 0.9487, 0.3439, 0.5514], ["Ti", 0.9446, 0.2214, 0.8384], ["O", 0.9988, 0.1775, 0.7832], ["Ti", 0.6669, 0.6547, 0.8402], ["O", 0.6052, 0.2334, 0.8084], ["O", 0.0203, 0.7252, 0.8835], ["O", 0.4431, 0.4037, 0.6228], ["Ti", 0.2533, 0.4947, 0.8038], ["O", 0.2861, 0.7888, 0.4691], ["O", 0.5023, 0.0805, 0.9213], ["Ti", 0.342, 0.9133, 0.5027], ["O", 0.136, 0.1236, 0.8421], ["Ti", 0.1755, 0.1534, 0.6212], ["O", 0.2854, 0.246, 0.9127], ["O", 0.9713, 0.4719, 0.4681], ["O", 0.7901, 0.7299, 0.5294], ["O", 0.2215, 0.0241, 0.5089], ["Ti", 0.4868, 0.1067, 0.8085], ["O", 0.4568, 0.6881, 0.6262], ["O", 0.6903, 0.5791, 0.8972], ["O", 0.263, 0.4494, 0.8618], ["O", 0.6911, 0.7094, 0.4555], ["O", 0.1862, 0.0457, 0.6667], ["O", 0.4943, 0.6798, 0.8455], ["O", 0.061, 0.3086, 0.7219], ["O", 0.048, 0.3238, 0.8748], ["Ti", 0.9817, 0.6948, 0.821], ["Zr", 0.8566, 0.6939, 0.9086], ["O", 0.8387, 0.6842, 0.6844], ["O", 0.7307, 0.8154, 0.8783], ["Ti", 0.4516, 0.2285, 0.9063], ["O", 0.6809, 0.5893, 0.7382], ["O", 0.5686, 0.0902, 0.7398], ["Ti", 0.1854, 0.4022, 0.6898], ["Ti", 0.5457, 0.4949, 0.7562], ["O", 0.4437, 0.8725, 0.877], ["O", 0.314, 0.6877, 0.7822], ["O", 0.9887, 0.2551, 0.9538], ["O", 0.2714, 0.5321, 0.67], ["Ti", 0.6844, 0.3455, 0.8372], ["Zr", 0.1405, 0.5689, 0.8945], ["O", 0.9585, 0.8741, 0.8194], ["O", 0.7695, 0.0093, 0.7809], ["O", 0.5532, 0.3539, 0.7275], ["O", 0.9839, 0.9026, 0.6921], ["O", 0.4463, 0.9356, 0.7959], ["Ti", 0.7815, 0.9491, 0.8312], ["Ti", 0.1413, 0.9285, 0.7041], ["Ti", 0.7199, 0.0378, 0.7256], ["Ti", 0.2109, 0.2754, 0.8637], ["Ti", 0.8713, 0.8459, 0.5558], ["O", 0.4976, 0.3181, 0.9593], ["O", 0.4667, 0.9753, 0.4695], ["Ti", 0.0623, 0.024, 0.5265], ["O", 0.0031, 0.0555, 0.4721], ["O", 0.1127, 0.5868, 0.8265], ["O", 0.8477, 0.6221, 0.8432], ["O", 0.5392, 0.5323, 0.4729], ["O", 0.8711, 0.8768, 0.4378], ["Ti", 0.663, 0.6282, 0.5058], ["O", 0.628, 0.017, 0.8512], ["O", 0.2913, 0.2871, 0.7076], ["O", 0.215, 0.4829, 0.946], ["O", 0.0322, 0.8668, 0.5362], ["O", 0.7072, 0.7699, 0.7996], ["Ti", 0.3745, 0.817, 0.822], ["Ti", 0.9045, 0.3643, 0.9223], ["Ti", 0.0944, 0.9783, 0.8151], ["O", 0.225, 0.7853, 0.7045], ["O", 0.4108, 0.4675, 0.789], ["O", 0.3828, 0.8694, 0.5544], ["Ti", 0.788, 0.5233, 0.6759], ["O", 0.5112, 0.7875, 0.9475], ["Zr", 0.1769, 0.2024, 0.758], ["O", 0.4507, 0.5475, 0.9206], ["O", 0.6282, 0.1402, 0.9937], ["O", 0.8813, 0.4601, 0.6329], ["O", 0.7376, 0.8603, 0.7202], ["Ti", 0.4655, 0.5463, 0.6537], ["O", 0.7813, 0.404, 0.9617], ["O", 0.1309, 0.6278, 0.4373], ["O", 0.6427, 0.4972, 0.8124], ["O", 0.5998, 0.1807, 0.5884], ["O", 0.6247, 0.562, 0.9802], ["O", 0.8143, 0.3027, 0.8786], ["O", 0.7099, 0.9661, 0.9462], ["O", 0.8331, 0.0091, 0.5504], ["Ti", 0.4679, 0.2407, 0.6159], ["O", 0.1906, 0.5106, 0.7427], ["Ti", 0.8416, 0.8524, 0.6687], ["O", 0.4511, 0.5898, 0.7153], ["Ti", 0.2886, 0.6426, 0.7265], ["O", 0.8004, 0.2753, 0.4684], ["O", 0.2009, 0.3289, 0.8016], ["Ti", 0.8962, 0.2928, 0.7464], ["O", 0.1477, 0.0982, 0.9852], ["O", 0.2694, 0.7032, 0.8964], ["O", 0.8828, 0.0747, 0.853], ["O", 0.8134, 0.1754, 0.7204], ["O", 0.5744, 0.3444, 0.8849], ["Ti", 0.869, 0.3895, 0.5042], ["Ti", 0.5069, 0.7901, 0.5827], ["O", 0.3669, 0.1594, 0.7675], ["Ti", 0.4637, 0.2148, 0.7204], ["O", 0.1481, 0.0057, 0.7574], ["Ti", 0.5885, 0.4747, 0.9302], ["O", 0.213, 0.8771, 0.8282], ["O", 0.3986, 0.1775, 0.8489], ["O", 0.8443, 0.4247, 0.7177], ["O", 0.6214, 0.9027, 0.5933], ["O", 0.4792, 0.1693, 0.667], ["O", 0.9589, 0.5237, 0.9185], ["O", 0.8675, 0.8391, 0.6132], ["Ti", 0.5883, 0.9454, 0.9025], ["O", 0.6288, 0.1287, 0.4381], ["Ti", 0.9481, 0.3256, 0.6086], ["O", 0.8538, 0.1999, 0.6181], ["O", 0.9351, 0.6847, 0.7661]]}, "structure_after_r2scan": {"lattice_angstrom": [[10.88, 0.0, 0.0], [0.0, 10.88, 0.0], [0.0, 0.0, 31.996]], "sites_fractional": [["Si", 0.9682, 0.9817, 0.4297], ["Si", 0.2847, 0.2889, 0.41], ["Si", 0.0216, 0.5314, 0.4252], ["Si", 0.2307, 0.7325, 0.4278], ["Si", 0.5214, 0.0267, 0.4267], ["Si", 0.7316, 0.2265, 0.4261], ["Si", 0.4851, 0.4813, 0.4281], ["Si", 0.7682, 0.7746, 0.4201], ["Si", 0.1166, 0.3833, 0.3818], ["Si", 0.3801, 0.122, 0.3811], ["Si", 0.1223, 0.8795, 0.3878], ["Si", 0.378, 0.6279, 0.3863], ["Si", 0.6278, 0.3763, 0.3854], ["Si", 0.8729, 0.1225, 0.3838], ["Si", 0.6224, 0.8831, 0.3823], ["Si", 0.8788, 0.6304, 0.3815], ["Si", 0.9978, 0.2476, 0.3407], ["Si", 0.2463, 0.9978, 0.3414], ["Si", 0.005, 0.7552, 0.3403], ["Si", 0.2555, 0.5048, 0.3404], ["Si", 0.5051, 0.2553, 0.3398], ["Si", 0.75, 0.0022, 0.3392], ["Si", 0.4997, 0.7511, 0.3412], ["Si", 0.7514, 0.5005, 0.3411], ["Si", 0.125, 0.125, 0.2975], ["Si", 0.375, 0.375, 0.2975], ["Si", 0.125, 0.625, 0.2975], ["Si", 0.375, 0.875, 0.2975], ["Si", 0.625, 0.125, 0.2975], ["Si", 0.875, 0.375, 0.2975], ["Si", 0.625, 0.625, 0.2975], ["Si", 0.875, 0.875, 0.2975], ["Si", 0.0, 0.0, 0.255], ["Si", 0.25, 0.25, 0.255], ["Si", 0.0, 0.5, 0.255], ["Si", 0.25, 0.75, 0.255], ["Si", 0.5, 0.0, 0.255], ["Si", 0.75, 0.25, 0.255], ["Si", 0.5, 0.5, 0.255], ["Si", 0.75, 0.75, 0.255], ["Si", 0.125, 0.375, 0.2125], ["Si", 0.375, 0.125, 0.2125], ["Si", 0.125, 0.875, 0.2125], ["Si", 0.375, 0.625, 0.2125], ["Si", 0.625, 0.375, 0.2125], ["Si", 0.875, 0.125, 0.2125], ["Si", 0.625, 0.875, 0.2125], ["Si", 0.875, 0.625, 0.2125], ["Si", 0.0, 0.25, 0.17], ["Si", 0.25, 0.0, 0.17], ["Si", 0.0, 0.75, 0.17], ["Si", 0.25, 0.5, 0.17], ["Si", 0.5, 0.25, 0.17], ["Si", 0.75, 0.0, 0.17], ["Si", 0.5, 0.75, 0.17], ["Si", 0.75, 0.5, 0.17], ["Si", 0.125, 0.125, 0.1275], ["Si", 0.375, 0.375, 0.1275], ["Si", 0.125, 0.625, 0.1275], ["Si", 0.375, 0.875, 0.1275], ["Si", 0.625, 0.125, 0.1275], ["Si", 0.875, 0.375, 0.1275], ["Si", 0.625, 0.625, 0.1275], ["Si", 0.875, 0.875, 0.1275], ["Si", 0.9968, 0.9987, 0.0856], ["Si", 0.2518, 0.2544, 0.0848], ["Si", 0.0014, 0.4926, 0.084], ["Si", 0.2513, 0.7451, 0.0844], ["Si", 0.5007, 0.0028, 0.0856], ["Si", 0.7607, 0.24, 0.0847], ["Si", 0.4968, 0.5059, 0.0832], ["Si", 0.7453, 0.7492, 0.0832], ["Si", 0.1277, 0.3688, 0.0385], ["Si", 0.3817, 0.1347, 0.0434], ["Si", 0.1174, 0.8695, 0.0456], ["Si", 0.3719, 0.6287, 0.0355], ["Si", 0.6309, 0.3713, 0.0485], ["Si", 0.881, 0.112, 0.0368], ["Si", 0.6163, 0.8773, 0.0406], ["Si", 0.8707, 0.6153, 0.043], ["Si", 0.0478, 0.1998, 0.9979], ["Si", 0.2496, 0.9995, 0.0102], ["Si", 0.0055, 0.73, 0.003], ["Si", 0.2165, 0.5254, 0.9952], ["Si", 0.5324, 0.2425, 0.0023], ["Si", 0.7195, 0.0146, 0.9959], ["Si", 0.4563, 0.8005, 0.9971], ["Si", 0.7458, 0.4832, 0.0015], ["O", 0.6501, 0.5222, 0.6561], ["O", 0.3344, 0.1856, 0.596], ["O", 0.0892, 0.1034, 0.5841], ["O", 0.7485, 0.4785, 0.5195], ["O", 0.8579, 0.3159, 0.7988], ["O", 0.5495, 0.6785, 0.5394], ["Zr", 0.7469, 0.0751, 0.5992], ["O", 0.9265, 0.7633, 0.9612], ["O", 0.3456, 0.9025, 0.9866], ["O", 0.1167, 0.6379, 0.9889], ["Ti", 0.4495, 0.708, 0.9014], ["O", 0.1266, 0.3162, 0.6355], ["O", 0.7668, 0.9942, 0.6583], ["O", 0.3737, 0.3761, 0.437], ["Ti", 0.8084, 0.7158, 0.7468], ["O", 0.9581, 0.3358, 0.5495], ["Ti", 0.9665, 0.2155, 0.8348], ["O", 0.0257, 0.1795, 0.7791], ["Ti", 0.6912, 0.6517, 0.8395], ["O", 0.626, 0.229, 0.8053], ["O", 0.0474, 0.7146, 0.8814], ["O", 0.4675, 0.4191, 0.6131], ["Ti", 0.2692, 0.4766, 0.801], ["O", 0.2843, 0.7856, 0.4717], ["O", 0.5229, 0.0778, 0.9186], ["Ti", 0.3375, 0.9142, 0.5042], ["O", 0.1577, 0.1128, 0.8397], ["Ti", 0.1907, 0.1595, 0.6217], ["O", 0.3029, 0.2353, 0.911], ["O", 0.9668, 0.4706, 0.4673], ["O", 0.7881, 0.7206, 0.5282], ["O", 0.212, 0.011, 0.5154], ["Ti", 0.4998, 0.1169, 0.8026], ["O", 0.4884, 0.7018, 0.6239], ["O", 0.7159, 0.5702, 0.8943], ["O", 0.281, 0.4354, 0.8596], ["O", 0.6892, 0.703, 0.4547], ["O", 0.2072, 0.0677, 0.6732], ["O", 0.5226, 0.6842, 0.8423], ["O", 0.0829, 0.3166, 0.7193], ["O", 0.0689, 0.3106, 0.8713], ["Ti", 0.0086, 0.6875, 0.8195], ["Zr", 0.8837, 0.6849, 0.9068], ["O", 0.8627, 0.6777, 0.685], ["O", 0.7546, 0.8048, 0.8779], ["Ti", 0.472, 0.224, 0.9043], ["O", 0.7031, 0.5905, 0.7391], ["O", 0.5925, 0.0945, 0.7311], ["Ti", 0.2088, 0.412, 0.6868], ["Ti", 0.5656, 0.4999, 0.7538], ["O", 0.4746, 0.87, 0.8765], ["O", 0.3582, 0.7166, 0.7747], ["O", 0.0009, 0.249, 0.9525], ["O", 0.2983, 0.5344, 0.665], ["Ti", 0.7071, 0.3419, 0.8345], ["Zr", 0.1682, 0.5597, 0.8936], ["O", 0.9866, 0.8661, 0.8183], ["O", 0.7842, 0.0077, 0.7783], ["O", 0.5744, 0.3559, 0.7266], ["O", 0.0095, 0.8992, 0.6853], ["O", 0.4854, 0.9459, 0.7957], ["Ti", 0.805, 0.9415, 0.828], ["Ti", 0.1632, 0.9277, 0.7013], ["Ti", 0.7448, 0.034, 0.7218], ["Ti", 0.2345, 0.2613, 0.8614], ["Ti", 0.8503, 0.8396, 0.557], ["O", 0.5107, 0.3139, 0.9569], ["O", 0.4531, 0.9824, 0.469], ["Ti", 0.0432, 0.0141, 0.5302], ["O", 0.0022, 0.0461, 0.4741], ["O", 0.1445, 0.5839, 0.8229], ["O", 0.8748, 0.6138, 0.8406], ["O", 0.5406, 0.5209, 0.4721], ["O", 0.8676, 0.8725, 0.44], ["Ti", 0.6605, 0.6151, 0.5025], ["O", 0.6692, 0.0158, 0.8538], ["O", 0.315, 0.295, 0.7022], ["O", 0.2366, 0.4857, 0.9469], ["O", 0.0152, 0.8575, 0.5371], ["O", 0.7404, 0.7708, 0.799], ["Ti", 0.4108, 0.8222, 0.8196], ["Ti", 0.9209, 0.3584, 0.9207], ["Ti", 0.1234, 0.9688, 0.8138], ["O", 0.253, 0.7894, 0.6984], ["O", 0.4289, 0.4809, 0.787], ["O", 0.4056, 0.8808, 0.5553], ["Ti", 0.8083, 0.5207, 0.6728], ["O", 0.5143, 0.7757, 0.9502], ["Zr", 0.1965, 0.1946, 0.7497], ["O", 0.4732, 0.5413, 0.9118], ["O", 0.6343, 0.1375, 0.9927], ["O", 0.9025, 0.4675, 0.6289], ["O", 0.7667, 0.8581, 0.7179], ["Ti", 0.486, 0.5539, 0.6482], ["O", 0.799, 0.4022, 0.9604], ["O", 0.1284, 0.6272, 0.4395], ["O", 0.663, 0.4929, 0.8114], ["O", 0.6118, 0.1842, 0.5803], ["O", 0.6342, 0.5537, 0.9767], ["O", 0.8361, 0.2983, 0.875], ["O", 0.7252, 0.9612, 0.9482], ["O", 0.8628, 0.0228, 0.5535], ["Ti", 0.4836, 0.2547, 0.6072], ["O", 0.2187, 0.5183, 0.7397], ["Ti", 0.8636, 0.8439, 0.6648], ["O", 0.4754, 0.5905, 0.7111], ["Ti", 0.3188, 0.6514, 0.7245], ["O", 0.7989, 0.2702, 0.4689], ["O", 0.226, 0.3153, 0.7963], ["Ti", 0.919, 0.2884, 0.743], ["O", 0.1525, 0.0946, 0.986], ["O", 0.2905, 0.6994, 0.8959], ["O", 0.9114, 0.0673, 0.8488], ["O", 0.8483, 0.163, 0.7162], ["O", 0.5974, 0.3349, 0.8825], ["Ti", 0.8703, 0.3842, 0.5032], ["Ti", 0.5325, 0.7953, 0.5771], ["O", 0.3879, 0.1603, 0.7606], ["Ti", 0.4888, 0.2203, 0.7133], ["O", 0.1671, 0.9974, 0.7554], ["Ti", 0.6067, 0.4689, 0.9268], ["O", 0.2479, 0.8749, 0.8277], ["O", 0.4138, 0.1827, 0.8451], ["O", 0.8563, 0.4165, 0.7138], ["O", 0.6707, 0.896, 0.5804], ["O", 0.5112, 0.1916, 0.6589], ["O", 0.985, 0.5139, 0.9166], ["O", 0.8829, 0.801, 0.6116], ["Ti", 0.6184, 0.9439, 0.9018], ["O", 0.6252, 0.1274, 0.4399], ["Ti", 0.9636, 0.3284, 0.6063], ["O", 0.8594, 0.2118, 0.6198], ["O", 0.9638, 0.6821, 0.7638]]}, "definitions": "The barrier for holes is the channel's valence edge less the insulator's, and that for electrons is the insulator's conduction edge less the channel's. By our own rule, the glass's valence edge passes over one filled level for every 20 anions, which in oxides usually puts it 0.2 to 0.7 eV under the highest, and with nitrogen can put it further. Its conduction edge passes over up to as many empty levels that are spread over fewer than ten atoms.", "notes_on_the_results": {"why_null": "Most of this design's stacks have no gap, so charge can cross their interfaces and pin the line-up. The mean barriers are left null, as are those of each stack with no gap."}, "run_times": ["r²SCAN and HSE06 on the channel's crystal in our DFT code (8 atoms): 26 s on 16 vCPUs (Intel Xeon).", "melt, quench and vibrations of the glass with PET-MAD, 6 runs (102 atoms): 1,871 to 3,181 s each on 4 vCPUs (AMD EPYC).", "r²SCAN relaxation of the glass in our DFT code, 6 runs (102 atoms): 281 to 571 s each on 16 vCPUs (AMD EPYC, Intel Xeon).", "levels of the glass in our DFT code, once with HSE06 and twice with dielectric-dependent PBE0, 6 runs (102 atoms): 290 to 470 s each on 16 vCPUs (AMD EPYC, Intel Xeon).", "melt and quench of the insulator on the channel with PET-MAD, 10 runs (221 atoms): 672 to 1,486 s each on 16 vCPUs (AMD EPYC, Intel Xeon).", "r²SCAN relaxation of the stack in our DFT code, 10 runs (221 atoms): 139 to 474 s each on 16 vCPUs (AMD EPYC, Intel Xeon)."]}